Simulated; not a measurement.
{"formula": "CaAtF", "space_group": "P4/nmm", "property": "refractive index and optical absorption", "method": {"name": "r²SCAN with spin–orbit coupling, by independent particles, with the shift that would give HSE06's gap without the coupling, and without excitons, local fields or phonons", "program": "dft", "known_error": "In our tests it missed 15 measured gaps of compounds of Tl, Pb or Bi by 0.4 eV on average, mostly too low, and eight refractive indices were 4% too high."}, "notes": ["Each transition is smeared by 0.1 eV, which limits how well an onset is placed.", "Local fields would lower the index and the absorption most for light polarised perpendicular to its layers. In our tests on four layered semiconductors, that index less the one within the layers was 0.2 to 0.6 too high, so a large birefringence may be half the real one, and a small one many times too small or of the wrong sign.", "The onsets rest on HSE06's gap, which is too narrow in such halides, and leave out excitons, which lower a real edge and so take back part of that error. In our tests on five, that gap lay from 1.5 eV under the measured edge of absorption to 0.3 above it.", "The remaining notes are on the crystal's structure and ground state.", "Nearly all the compounds of At from which the hull is built are copies of like elements' compounds, so a missing competing phase is likelier than usual.", "Spin–orbit coupling, left out unless a result names it, is strong in At. In our r²SCAN tests it raised four astatides' formation energies by 0.2 eV per At atom, lowered KAtF₄'s by as much, and narrowed the astatides' gaps by up to 0.9 eV.", "The gap in r²SCAN+rVV10 is typically 20 to 30% too narrow, by our tests.", "With spin–orbit coupling a gap in r²SCAN+rVV10 is usually too narrow, so it needn't be nearer the real one than the gap without."], "values": {"refractive_index_at_long_wavelengths": 2.09, "electronic_permittivity": 4.36, "refractive_index_at_589_nm": 2.19, "refractive_index_at_589_nm_by_polarisation": {"across c": 2.24, "along c": 2.07}, "birefringence_at_long_wavelengths": 0.138, "birefringence_at_589_nm": 0.176, "abbe_number": 15, "onset_of_direct_absorption_at_1_per_μm_eV": 3.37, "onset_above_band_gap_eV": 0.12, "onset_of_direct_absorption_at_10_per_μm_eV": 4.02, "direct_absorption_at_589_nm_per_μm": 0, "efficiency_of_an_ideal_solar_cell_0.5_μm_thick_by_direct_absorption_percent": 1.9}, "structure": {"origin_choice": 2, "cell": {"a": 4.047, "c": 9.273}, "sites": [["Ca", "2c", 0.25, 0.25, 0.1316], ["At", "2c", 0.25, 0.25, 0.6787], ["F", "2a", 0.75, 0.25, 0]], "relaxed_in": "r²SCAN+rVV10", "starting_structure": "a guess, made by putting other elements into another crystal's structure, with its cell estimated from like compounds, by learned potentials and a fit to DFT's volumes"}, "ground_state": {"method": "r²SCAN+rVV10", "program": "dft", "energy_above_hull_meV_per_atom": 0, "magnetic_order": "none"}, "notes_on_the_results": {"notes": ["Every transition is moved up by 0.20 eV, which without the coupling would make the least direct gap 4.14 eV, as in HSE06. The coupling narrows r²SCAN's least direct gap by 0.86 eV, to 3.07 eV, which the shift makes 3.27 eV. It narrows r²SCAN's band gap by 0.71 eV, and the same change turns the 3.96 eV in HSE06 into 3.25 eV.", "Some polarisation reaches 1 per μm at 3.32 eV, and at 3.84 eV all of them do, a spread of 0.52 eV. By axis, it is first reached at 3.32 eV across c and 3.84 eV along c.", "Up to 10 eV, the mean ε₂, smoothed by 0.1 eV, has peaks of 6.4 at 5.0 eV, 8.1 at 6.2 eV and 3.9 at 8.3 eV.", "Without the coupling, by the same functional and shift, absorption would reach 1 per μm at 4.17 eV, which is 0.21 eV above its band gap of 3.96 eV; the spread between polarisations would be 0.66 eV; the index at 589 nm would be 2.13; the Abbe number would be 18.9; a film's efficiency would be 0.0%."]}, "run_times": {"this_property": ["r²SCAN single point, 2 runs (6 atoms): 8 s (64 k-points) and 15 s (256 k-points) on 4 vCPUs (Intel Xeon).", "r²SCAN single point with band energies, 2 runs (6 atoms, 64 k-points): 9 s (bands at 10 k-points) and 16 s (bands at 63 k-points) on 4 vCPUs (Intel Xeon).", "HSE06 single point with band energies (6 atoms, 36 k-points, bands at 4 k-points): 23 s on 16 vCPUs (Intel Xeon).", "r²SCAN+SOC single point with band energies (6 atoms, 64 k-points, with a search for the band edges over many further k-points): 36 s on 16 vCPUs (Intel Xeon).", "r²SCAN+SOC single point with independent-particle optics (6 atoms, 147 k-points, 18,375-point k-mesh for the optics, 78 empty bands): 31 min on 32 vCPUs (Intel Xeon).", "r²SCAN single point with independent-particle optics (6 atoms, 147 k-points, 18,375-point k-mesh for the optics, 39 empty bands): 3.7 min on 16 vCPUs (Intel Xeon).", "r²SCAN single point with independent-particle optics (6 atoms, 100 k-points, 39 empty bands, k·p interpolation between the k-points): 2.9 min on 4 vCPUs (Intel Xeon).", "Together these used 18 vCPU-hours."]}}